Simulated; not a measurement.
{"material": "amorphous SiO₂/largely crystalline HfO₂ with an oxide layer of Tm, at 10.9×10¹⁴ cations/cm²", "family": "thinner and thicker dipole layers between amorphous silica and largely crystalline hafnia", "design": {"dopant": "Tm", "codopant": null, "share": 50, "cations": 12}, "added_cations_1e14_per_cm2": {"Tm": 10.88}, "method": "Learned potentials made this structure. NEP89 quenched the two films, and PET-MAD relaxed them, and then, with every mass set to 25 u, melted the middle of the stack at 5000 K, held it at 3200 K for 4.5 ps, cooled it to 1400 K in 9 ps and then to 100 K, and relaxed it. r²SCAN in our DFT code at 500 eV (PAW, Γ point, dipole correction) then relaxed it for up to 12 steps, towards 0.12 eV/Å. Atoms tagged 0 stayed where the potentials put them, and those tagged 2 moved as one body. The undoped stacks' and crystalline oxides' values were calculated beforehand in our DFT code, with the same PAW files. A threshold shift is the vacuum step of a blank, which is the same stack with a layer of HfO₂, less this stack's. The learned potential is poor for open 4f shells, so it melted Lu in place of Tm, and only the DFT relaxation tells the two apart. There Tm is trivalent, with its 4f electrons held in the core, so their levels are left out of the gap. The blank's layer has as many cations as this one. What HSE06 adds to the blank is taken from a blank with eight. No cell was tested for whether bonds still join the silica to the hafnia.", "check_against_measurements": "At this dose the method failed its check. With La, Al and Y, mean shifts from the blank were 0.37 V off, where predicting no shift gives 0.29, though the three came out in the measured order. From the stack with no layer, which wasn't the check's zero, they were 0.20 V off. The measured values were interpolated or scaled from other doses, and the other elements and quantities are unchecked at this one. No measured shift was compared for Tm.", "limits": "There is no silicon channel, gate metal or fixed charge, and the layer was put at the interface by hand. The potentials have no explicit long-range electrostatics. PET-MAD's energies favour large dipoles more than r²SCAN's do, so it probably exaggerates differences between layers. The slab's free faces can set its gap. The melt's height is fixed by an assumed volume for each oxide, which the added thickness mostly repeats.", "note": "This is one small glass. Its step scatters from glass to glass by 0.6 to 1.2 V, depending on the layer, so only the mean of many is a prediction. A state's shares are as our DFT code divides it among the atoms, and another division would give other shares.", "caution": "Some of these results are doubtful; see the notes after them.", "zero_of_the_shifts": "The blank only adds HfO₂ to HfO₂, which should shift nothing, yet its vacuum step lies 0.41 ± 0.05 V from that of the stack with no layer, for an unknown cause. So the zero of these shifts is unsure by about that much, and those from the blank were mostly more negative than the measured ones. This layer's mean shift is negative from the blank and positive from the stack with no layer, so the calculation doesn't show which way it moves a threshold.", "threshold_shift_of_all_cells_V": {"mean": -0.392, "standard_error": 0.08, "cells": 128, "mean_from_the_stack_with_no_layer": 0.018}, "r2SCAN": {"vacuum_step_hafnia_less_silica_eV": -2.237, "slab_gap_eV": 3.159, "highest_filled_state_shares": {"Si": 0.04, "O": 0.95, "Hf": 0.0, "Tm": 0.01}, "lowest_empty_state_shares": {"Si": 0.0, "O": 0.52, "Hf": 0.48, "Tm": 0.0}, "threshold_shift_V": 1.595, "largest_force_left_eV_per_angstrom": 0.108, "dopants": {"Tm": {"effective_coordination_number": 5.57, "oxygen_bond_angstrom": 2.232, "share_of_its_oxygens_on_Si": 0.43, "share_of_its_oxygens_on_Hf": 0.59}}, "Si_O_Si_bridges": 39, "oxygens_on_one_Si": 18, "O_O_bonds": 0}, "structure_from_the_learned_potentials": {"cell_angstrom": [10.5, 10.5, 31.0], "elements": "Si Si O O Si O Si O Si Si O O O O O O Si O O Si O O Si O O O O O Si O O O O Si O O Si Si O O Si O Si Si O O Si Si O O O O O O Si O O O O O O O Si O O Si O Si Si O O Si O O O O O O Hf O Hf O O O Hf O O O O O O O Hf O O Hf O O O Hf O Hf Hf Hf Hf O Hf O Hf Hf O Hf O O O O O Hf O O Hf Hf O O Hf Hf O O O O O O O O O Hf Hf O O O Hf O Hf Hf Tm Tm O O O O O O O Tm Tm O Tm O O O O Tm O Tm Tm O O Tm O Tm O Tm Tm O", "tags": "010100001110000111011110010011111110011000011100010101100011100111101110222111122111211111221222111121221221211221212112212121111211122211211112111111111111111111111111111111", "positions_angstrom": [[4.026, 0.804, 6.328], [6.862, 3.576, 12.477], [7.85, 9.579, 5.482], [5.852, 7.8, 9.425], [6.425, 9.243, 6.239], [7.815, 1.216, 8.695], [9.622, 6.257, 6.157], [5.628, 2.714, 8.975], [4.97, 8.216, 10.702], [2.672, 2.583, 10.903], [2.424, 4.17, 14.266], [0.784, 2.546, 5.637], [5.471, 4.987, 5.688], [0.204, 5.222, 5.456], [9.85, 6.064, 7.775], [5.288, 0.788, 13.375], [6.821, 1.989, 9.819], [1.984, 9.529, 9.331], [6.724, 6.075, 7.749], [6.628, 6.372, 9.308], [7.356, 3.057, 10.945], [3.498, 3.786, 10.264], [1.313, 4.319, 13.081], [9.876, 7.841, 5.81], [8.093, 5.905, 5.647], [1.568, 5.649, 12.18], [2.8, 4.302, 5.576], [1.184, 4.244, 7.649], [7.787, 8.755, 11.639], [6.146, 0.861, 10.765], [1.384, 6.712, 9.138], [1.975, 1.739, 9.732], [6.241, 7.944, 11.83], [4.735, 4.064, 9.256], [5.603, 5.233, 9.934], [3.598, 0.368, 7.861], [8.024, 10.09, 8.605], [2.051, 7.984, 9.941], [4.433, 9.636, 11.261], [4.524, 2.376, 6.171], [1.084, 0.961, 5.94], [5.212, 10.276, 5.855], [9.383, 9.387, 6.051], [4.97, 0.548, 11.819], [5.727, 1.709, 18.72], [5.287, 3.852, 12.851], [1.238, 4.073, 6.037], [2.177, 0.593, 8.65], [4.113, 4.438, 7.828], [0.322, 0.859, 16.951], [6.049, 7.687, 5.841], [3.593, 7.492, 10.254], [2.629, 0.649, 5.459], [8.068, 9.444, 10.155], [0.629, 0.819, 15.253], [6.734, 9.429, 7.841], [9.28, 9.691, 7.656], [1.032, 0.646, 7.527], [10.246, 4.449, 13.427], [1.711, 3.023, 12.119], [1.529, 8.096, 11.509], [10.432, 10.447, 5.358], [4.257, 4.004, 6.271], [0.08, 9.769, 15.115], [8.001, 6.335, 10.059], [2.114, 7.11, 12.678], [7.499, 5.071, 12.622], [0.467, 5.274, 8.669], [1.25, 7.551, 15.591], [7.814, 9.779, 12.937], [1.108, 7.458, 13.973], [6.55, 6.152, 6.154], [5.516, 9.844, 24.83], [7.981, 8.425, 23.487], [2.966, 9.968, 24.943], [4.219, 0.025, 20.767], [5.584, 0.396, 16.173], [0.242, 1.248, 22.956], [0.606, 2.541, 18.248], [10.489, 9.996, 24.986], [9.817, 1.421, 24.633], [1.173, 4.588, 18.957], [0.209, 8.072, 22.868], [5.456, 7.856, 17.043], [9.584, 4.759, 24.5], [9.771, 6.351, 19.704], [3.812, 10.034, 18.062], [6.153, 8.516, 19.682], [5.488, 4.987, 22.86], [0.12, 4.882, 22.788], [3.077, 6.625, 24.871], [8.005, 4.573, 23.316], [5.554, 1.661, 20.772], [0.581, 3.084, 24.78], [8.45, 6.451, 24.961], [6.737, 10.029, 23.26], [8.073, 9.697, 15.917], [7.342, 7.124, 14.669], [0.488, 8.926, 18.679], [7.837, 7.264, 19.674], [5.545, 1.369, 23.024], [4.53, 8.441, 20.791], [4.22, 8.307, 24.381], [1.91, 3.08, 23.254], [9.758, 9.521, 17.095], [2.733, 8.334, 22.967], [1.622, 10.031, 23.337], [9.42, 3.465, 19.318], [4.272, 1.121, 24.634], [9.072, 0.145, 20.341], [1.515, 6.239, 21.073], [9.642, 8.1, 24.538], [0.39, 6.511, 24.842], [1.19, 9.802, 21.31], [2.811, 4.872, 23.026], [6.948, 3.151, 20.676], [5.798, 1.811, 25.642], [5.968, 4.896, 20.832], [7.219, 0.378, 21.261], [8.668, 3.031, 25.342], [6.946, 6.399, 23.443], [10.492, 4.594, 20.686], [8.056, 0.941, 23.912], [3.573, 5.522, 18.224], [4.34, 5.008, 24.535], [6.825, 6.504, 16.43], [7.537, 2.645, 13.61], [2.278, 8.609, 16.156], [4.372, 6.315, 20.709], [3.497, 3.085, 24.704], [1.662, 6.138, 16.327], [5.395, 8.45, 22.65], [2.551, 1.986, 18.419], [5.569, 6.837, 24.818], [2.75, 1.216, 23.112], [1.704, 6.535, 23.273], [4.292, 1.366, 17.324], [9.109, 8.696, 20.65], [6.029, 4.364, 25.322], [7.748, 2.313, 16.404], [0.626, 8.036, 20.478], [4.38, 3.522, 20.577], [2.974, 4.925, 20.028], [6.858, 2.878, 24.402], [9.047, 3.453, 15.051], [7.543, 3.367, 18.194], [3.668, 7.018, 13.089], [0.188, 1.133, 19.684], [2.751, 8.295, 19.793], [10.171, 7.587, 16.17], [0.101, 3.673, 16.676], [5.29, 5.577, 15.473], [8.086, 7.809, 17.757], [9.02, 8.454, 14.194], [7.132, 0.84, 14.724], [1.584, 3.449, 21.167], [3.648, 2.314, 13.962], [10.423, 4.622, 9.999], [6.832, 5.492, 19.029], [8.266, 5.04, 16.756], [4.173, 2.863, 16.0], [10.283, 5.639, 17.458], [8.432, 10.453, 18.533], [2.258, 0.066, 19.56], [6.526, 9.611, 17.597], [8.955, 7.713, 12.138], [2.165, 1.128, 14.924], [3.455, 7.898, 17.682], [10.021, 1.701, 14.531], [5.651, 6.125, 13.374], [3.682, 1.574, 11.698], [9.3, 5.62, 11.497], [3.421, 4.826, 16.144], [7.218, 6.458, 21.451]]}, "structure_after_r2SCAN": {"cell_angstrom": [10.5, 10.5, 31.0], "elements": "Si Si O O Si O Si O Si Si O O O O O O Si O O Si O O Si O O O O O Si O O O O Si O O Si Si O O Si O Si Si O O Si Si O O O O O O Si O O O O O O O Si O O Si O Si Si O O Si O O O O O O Hf O Hf O O O Hf O O O O O O O Hf O O Hf O O O Hf O Hf Hf Hf Hf O Hf O Hf Hf O Hf O O O O O Hf O O Hf Hf O O Hf Hf O O O O O O O O O Hf Hf O O O Hf O Hf Hf Tm Tm O O O O O O O Tm Tm O Tm O O O O Tm O Tm Tm O O Tm O Tm O Tm Tm O", "tags": "010100001110000111011110010011111110011000011100010101100011100111101110222111122111211111221222111121221221211221212112212121111211122211211112111111111111111111111111111111", "positions_angstrom": [[4.026, 0.804, 6.328], [6.952, 3.519, 12.402], [7.85, 9.579, 5.482], [5.905, 7.788, 9.427], [6.425, 9.243, 6.239], [7.815, 1.216, 8.695], [9.622, 6.257, 6.157], [5.628, 2.714, 8.975], [4.985, 8.144, 10.689], [2.706, 2.554, 10.844], [2.555, 4.208, 14.188], [0.784, 2.546, 5.637], [5.471, 4.987, 5.688], [0.204, 5.222, 5.456], [9.85, 6.064, 7.775], [5.361, 0.767, 13.257], [6.828, 1.974, 9.777], [1.983, 9.535, 9.316], [6.724, 6.075, 7.749], [6.65, 6.349, 9.302], [7.406, 3.026, 10.878], [3.507, 3.786, 10.248], [1.46, 4.33, 12.993], [9.876, 7.841, 5.81], [8.093, 5.905, 5.647], [1.797, 5.582, 12.02], [2.8, 4.302, 5.576], [1.184, 4.244, 7.649], [7.838, 8.709, 11.575], [6.176, 0.802, 10.676], [1.365, 6.711, 9.117], [1.931, 1.752, 9.707], [6.307, 7.907, 11.804], [4.747, 4.067, 9.247], [5.609, 5.233, 9.946], [3.598, 0.368, 7.861], [8.024, 10.09, 8.605], [2.072, 7.982, 9.873], [4.457, 9.563, 11.242], [4.524, 2.376, 6.171], [1.084, 0.961, 5.94], [5.212, 10.276, 5.855], [9.383, 9.387, 6.051], [5.008, 0.487, 11.722], [5.91, 1.513, 18.46], [5.383, 3.797, 12.771], [1.238, 4.073, 6.037], [2.177, 0.593, 8.65], [4.113, 4.438, 7.828], [0.491, 0.818, 16.724], [6.049, 7.687, 5.841], [3.617, 7.473, 10.124], [2.629, 0.649, 5.459], [8.11, 9.422, 10.124], [0.819, 0.759, 15.032], [6.734, 9.429, 7.841], [9.28, 9.691, 7.656], [1.032, 0.646, 7.527], [10.398, 4.5, 13.334], [1.834, 2.959, 12.138], [1.599, 8.075, 11.455], [10.432, 10.447, 5.358], [4.257, 4.004, 6.271], [0.263, 9.711, 14.9], [8.026, 6.279, 10.04], [2.279, 7.057, 12.53], [7.61, 4.997, 12.605], [0.467, 5.274, 8.669], [1.472, 7.554, 15.442], [7.9, 9.722, 12.875], [1.3, 7.304, 13.858], [6.55, 6.152, 6.154], [5.75, 9.751, 24.558], [8.216, 8.332, 23.215], [3.2, 9.875, 24.671], [4.419, -0.076, 20.545], [5.747, 0.233, 15.946], [0.461, 1.182, 22.681], [0.83, 2.483, 17.989], [10.723, 9.903, 24.714], [10.052, 1.328, 24.361], [1.425, 4.517, 18.732], [0.438, 7.967, 22.603], [5.65, 7.763, 16.921], [9.819, 4.666, 24.228], [10.013, 6.282, 19.452], [4.012, 9.907, 17.866], [6.4, 8.446, 19.509], [5.734, 4.873, 22.597], [0.354, 4.792, 22.524], [3.312, 6.532, 24.599], [8.24, 4.48, 23.044], [5.765, 1.545, 20.492], [0.816, 2.991, 24.508], [8.685, 6.358, 24.689], [6.972, 9.936, 22.988], [8.265, 9.624, 15.757], [7.487, 7.044, 14.572], [0.705, 8.912, 18.474], [8.073, 7.211, 19.456], [5.78, 1.276, 22.752], [4.739, 8.351, 20.542], [4.455, 8.215, 24.109], [2.145, 2.987, 22.982], [9.954, 9.49, 16.895], [2.968, 8.242, 22.695], [1.856, 9.938, 23.065], [9.658, 3.447, 19.032], [4.507, 1.028, 24.362], [9.33, 0.062, 20.134], [1.742, 6.145, 20.835], [9.877, 8.007, 24.266], [0.625, 6.418, 24.57], [1.373, 9.731, 21.07], [3.045, 4.78, 22.754], [7.172, 3.049, 20.334], [6.033, 1.719, 25.37], [6.205, 4.801, 20.547], [7.457, 0.294, 21.02], [8.902, 2.938, 25.07], [7.181, 6.307, 23.171], [10.726, 4.52, 20.428], [8.291, 0.848, 23.64], [3.859, 5.393, 18.083], [4.574, 4.916, 24.263], [6.987, 6.386, 16.318], [7.663, 2.563, 13.483], [2.495, 8.659, 15.914], [4.603, 6.226, 20.516], [3.731, 2.992, 24.432], [1.976, 6.238, 16.318], [5.628, 8.351, 22.385], [2.756, 1.894, 18.158], [5.804, 6.744, 24.546], [2.985, 1.124, 22.84], [1.938, 6.442, 23.001], [4.46, 1.218, 17.044], [9.336, 8.606, 20.422], [6.263, 4.271, 25.05], [7.992, 2.162, 16.234], [0.857, 7.944, 20.234], [4.62, 3.398, 20.355], [3.209, 4.817, 19.848], [7.092, 2.785, 24.13], [9.209, 3.373, 14.87], [7.743, 3.252, 17.969], [3.85, 7.046, 12.878], [0.396, 1.091, 19.439], [2.939, 8.187, 19.567], [10.393, 7.541, 16.012], [0.38, 3.649, 16.427], [5.419, 5.505, 15.368], [8.288, 7.712, 17.55], [9.17, 8.36, 14.083], [7.261, 0.713, 14.504], [1.811, 3.352, 20.923], [3.769, 2.324, 13.76], [10.477, 4.574, 9.991], [7.026, 5.439, 18.758], [8.47, 4.916, 16.542], [4.395, 2.768, 15.789], [10.478, 5.57, 17.257], [8.645, 10.373, 18.352], [2.444, -0.019, 19.302], [6.71, 9.547, 17.428], [9.032, 7.686, 12.039], [2.369, 1.072, 14.782], [3.616, 7.786, 17.436], [10.252, 1.668, 14.288], [5.788, 6.089, 13.283], [3.742, 1.519, 11.555], [9.365, 5.592, 11.45], [3.583, 4.692, 16.054], [7.482, 6.317, 21.194]]}, "notes_on_the_results": {"known_limit": "Where our DFT code holds a lanthanide's 4f shell in the core, it uses pslibrary's PAW files with an added f projector. That projector was set by agreement with VASP, so a repeat in VASP isn't wholly independent. "}, "run_times": ["melt and quench of 2 cells with the learned potential PET-MAD, 64 runs (174 atoms): 3,238 to 5,021 s each on 4 vCPUs (AMD EPYC).", "r²SCAN relaxation in our DFT code, 128 runs (174 atoms): 156 to 1,093 s each on 16 vCPUs (AMD EPYC, Intel Xeon).", "HSE06 single point in our DFT code, 4 runs (174 atoms): 609 to 1,750 s each on 16 vCPUs (AMD EPYC, Intel Xeon)."]}